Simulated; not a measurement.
{"case": "F as an interstitial at the interface of Ti₃SiC₂(0001) on 4H-SiC(0001)", "method": "The results below are calculated by density functional theory, and not measured. Each follows the name of its functional. The learned potential PET-MAD relaxed 127 starting structures. From its lowest, the roomiest holes and displacements of the best, r²SCAN in our DFT code (PAW, 500 eV, Gaussian smearing of 0.1 eV) relaxed 23 to 0.02 eV/Å on a shifted 4×4 k-mesh, and gave the listed sites' values on 8×8. The slab has a dipole correction. Its two ends are held, at the distance that PET-MAD's relaxation or else the clean cell gave, unless r²SCAN's stress across it was over 0.3 GPa and so reset that. HSE06, also in our DFT code, ran on the whole cell at r²SCAN's structures. Its value is its difference from r²SCAN on 5×5, added to r²SCAN's. Taking that on 4×4 instead moves the energies and shifts that are given by up to 0.03 eV. For 3 of HSE06's sites our DFT code warned that a state with a gap or unpaired electrons might lie lower, which wasn't pursued. Band edges are the bulk crystal's in the same functional, placed in the cell by the potential at its atoms. For the lower density, only each region's lowest site, and any undistorted rival of a distorted one, were relaxed again by r²SCAN in a wider cell, with spin where they had it and values on 3×3. The meshes leave a change of under about 0.03 eV between the densities unresolved. A site has spin only where a moment is given. Nothing has spin–orbit coupling.", "check_against_measurements": "Too few measurements were found to check this method on compounds: r²SCAN missed 5 measured shifts of the barrier, all but one by hydrogen at an unknown density, by 0.06 eV (root mean square), against 0.14 eV for guessing no change. At contacts on Si and Ge the same method failed its checks of both segregation energies and shifts. No measurement tested a segregation or partition energy at a contact on a compound, which site is lowest, the barriers themselves, or any value in HSE06 or at the lower density.", "numerical_checks": "In 24 cases at contacts, r²SCAN single points in VASP came within 0.08 eV of our DFT code's for one segregation energy each and any shift, and a finer k-mesh moved those by up to 0.04 eV. A longer search found no lower site for that energy but for a form of Se in Si that only a dense sheet can take. A slab thinner by a fifth moved four dopants' energies at one contact by up to 0.07 eV from the semiconductor's interior and 0.13 eV from the metal's.", "limits": "This is one ordered interface at 0 K, with one dopant atom in each cell. It has no steps, dislocations, vacancies, clusters or second phases, which can dominate a real sample, and nothing tests whether so much of the dopant would dissolve.", "interface": "Calculated figures here are r²SCAN's, unless another method is named. Ti₃SiC₂ (MAX phase, space group P6_3/mmc, with a = 3.07 and c = 17.68 Å before straining) is laid with its (0001) face on 4H-SiC(0001), and its [1 0 −1 0] direction along the semiconductor's [1 0 −1 0]. The semiconductor has r²SCAN's own lattice, and the contact is strained to fit it, by +0.3% both along that direction and across it. This orientation was picked because it fits a small cell, and needn't be the one in which a real film grows. The 4H-SiC ends in a plane of 4 Si. The next plane has 4 Ti, and the one over it 4 C. The bonds from the semiconductor to the contact, up to 1.2 times the sum of the covalent radii, are 12 Si–Ti of 2.72 Å and 4 C–Ti of 2.70 Å. The contact's interior is taken around its first Si plane, and so has only the Ti sites next to Si. The slab has 23 Å of the semiconductor under 16 Å of the contact. The contact's far face is held on the strained crystal's sites, and is covered by 4 hydrogen atoms, since it turned magnetic when bare. Hydrogen closes every bond of the semiconductor's far face. A thick or doped crystal would screen the semiconductor's polarisation, but this slab doesn't, so an electron's energy falls by 0.024 eV for each Å of depth. The learned potential PET-MAD searched over where the contact begins and how the two lie, and r²SCAN relaxed 3 of its lowest structures. The lowest of those was taken, with chemical potentials in the middle of their range. Short anneals with that potential then found no lower arrangement of the same atoms. The search may have missed a lower structure, and kept only abrupt ones, so any mixing or further reaction of the two crystals is left out. The structure wasn't compared with a measured one.", "definitions": "The segregation energy is that of the cell with F on the lowest site found at the interface, less that with it on the lowest found in one side's interior, both as an interstitial. It is negative where the dopant prefers the interface, which reaches from about 2.6 Å under the boundary to 4.1 Å over it. The boundary is the height at which 4H-SiC, below, meets Ti₃SiC₂. The energies in sites count from that lowest site at the interface. Every cell is neutral and has one dopant, so in an interior too the dopants form a sheet. Its carriers can pass to the other side, 1 to 2 nm away, so that reference isn't a bulk crystal's at a set Fermi level. The shift is the doped cell's barrier for electrons less the clean cell's, from the electrostatic potential at the deep atoms of each side, so that it includes any band bending in the first 1 to 2 nm. The barrier for holes changes by as much the other way. A barrier lies between the Fermi level and a band edge of bulk 4H-SiC, and is negative where the Fermi level is in that band. It wasn't tried in place of C, Si or Ti, where it may lie lower.", "warnings": ["Inside 4H-SiC the dopant trades some charge with Ti₃SiC₂, which lowers that reference by an amount that depends on its depth and density.", "Some of these results are doubtful; see the notes after them."], "dopant_density_in_1e14_per_cm2": 3.05, "segregation_energy_eV": {"from the interior of 4H-SiC": {"r2SCAN": -4.06, "HSE06": -3.98}, "from the interior of Ti₃SiC₂": {"r2SCAN": -0.65, "HSE06": -0.71}}, "electron_barrier_shift_eV": {"r2SCAN": -0.42, "HSE06": -0.5}, "lowest_site_at_the_interface": {"relaxed_in": "r2SCAN", "place": "the interface", "sort": "as an interstitial", "height_over_the_boundary_A": 0.1, "neighbours": "1 Si at 1.69 Å and 3 Ti at 2.17 Å"}, "partition_energy_eV": {"inside Ti₃SiC₂ less inside 4H-SiC": {"r2SCAN": -3.41, "HSE06": -3.27}}, "barriers_eV": {"r2SCAN": {"clean": {"for electrons": 1.03, "for holes": 1.57}, "doped": {"for electrons": 0.61, "for holes": 1.99}}, "HSE06": {"clean": {"for electrons": 1.17, "for holes": 1.96}, "doped": {"for electrons": 0.67, "for holes": 2.46}}}, "at_a_lower_density_in_r2SCAN": {"dopant_density_in_1e14_per_cm2": 0.76, "segregation_energy_eV": {"from the interior of 4H-SiC": -3.01, "from the interior of Ti₃SiC₂": -0.35}, "electron_barrier_shift_eV": -0.12, "neighbours_at_the_interface": "1 Si at 1.67 Å and 3 Ti at 2.13 Å"}, "sites": [{"relaxed_in": "r2SCAN", "place": "the interior of 4H-SiC", "sort": "as an interstitial", "height_over_the_boundary_A": -15.5, "neighbours": "3 Si at 1.88 Å", "counts_as_the_interface": false, "energy_eV": {"r2SCAN": 4.06, "HSE06": 3.98}, "raises_the_upper_ends_levels_against_the_lowers_by_eV": {"r2SCAN": -2.1}}, {"relaxed_in": "r2SCAN", "place": "the interface", "sort": "as an interstitial", "height_over_the_boundary_A": -2.6, "neighbours": "1 Si at 1.58 Å", "largest_move_of_another_atom_A": 0.9, "counts_as_the_interface": true, "energy_eV": {"r2SCAN": 3.13}, "electron_barrier_shift_eV": {"r2SCAN": -0.4}}, {"relaxed_in": "r2SCAN", "place": "the interface", "sort": "as an interstitial", "height_over_the_boundary_A": 0.0, "neighbours": "3 Ti at 2.09 Å", "counts_as_the_interface": true, "energy_eV": {"r2SCAN": 1.12}, "electron_barrier_shift_eV": {"r2SCAN": 0.42}}, {"relaxed_in": "r2SCAN", "place": "the interface", "sort": "as an interstitial", "height_over_the_boundary_A": 0.1, "neighbours": "1 Si at 1.69 Å and 3 Ti at 2.17 Å", "counts_as_the_interface": true, "energy_eV": {"r2SCAN": 0.0, "HSE06": 0.0}, "electron_barrier_shift_eV": {"r2SCAN": -0.42, "HSE06": -0.5}}, {"relaxed_in": "r2SCAN", "place": "the interior of Ti₃SiC₂", "sort": "as an interstitial", "height_over_the_boundary_A": 6.8, "neighbours": "3 Ti at 2.04 to 2.15 Å", "largest_move_of_another_atom_A": 1.3, "counts_as_the_interface": false, "energy_eV": {"r2SCAN": 0.65, "HSE06": 0.71}}, {"relaxed_in": "r2SCAN", "place": "the interior of Ti₃SiC₂", "sort": "as an interstitial", "height_over_the_boundary_A": 8.8, "neighbours": "1 Si at 1.83 Å and 3 Ti at 2.10 to 2.18 Å", "largest_move_of_another_atom_A": 1.1, "counts_as_the_interface": false, "energy_eV": {"r2SCAN": 0.68}}], "change_in_an_electrons_potential_energy": {"about": "In r²SCAN, with the dopant on that lowest site: the median over the other atoms in slices of 4 Å, against the deep atoms of 4H-SiC.", "height_over_the_boundary_A": [-24, -22, -18, -14, -10, -6, -2, 2, 6, 10, 13, 17], "eV": [0.0, 0.0, 0.0, 0.0, 0.0, 0.0, 0.0, 0.22, 0.39, 0.42, 0.41, 0.41]}, "structures": {"about": "Cartesian positions in Å, both relaxed in r²SCAN. The doped one has the lowest site at the interface, and began from PET-MAD's relaxed structure. Atoms count from 1.", "cell": [[6.1552, 0.0, 0.0], [-3.0776, 5.3306, 0.0], [0.0, 0.0, 56.535]], "boundary_z": 31.9, "held_atoms": [1, 2, 9, 10, 17, 18, 25, 26, 33, 34, 35, 36, 109, 110, 116, 117, 123, 124, 130, 131, 133, 134, 135, 136], "clean": ["C -0.002 3.566 7.616", "Si 1.537 4.454 8.207", "C 1.536 4.454 10.091", "Si -0.002 0.012 10.726", "C -0.003 0.012 12.617", "Si 1.536 4.454 13.245", "C 1.536 4.454 15.129", "Si -0.003 3.566 15.763", "C 1.537 0.900 7.616", "Si 3.075 1.789 8.207", "C 3.075 1.789 10.091", "Si -1.541 2.677 10.726", "C -1.541 2.677 12.617", "Si 3.075 1.789 13.245", "C 3.075 1.789 15.129", "Si 1.536 0.900 15.763", "C 3.075 3.566 7.616", "Si -1.541 4.454 8.207", "C -1.541 4.454 10.091", "Si 3.075 0.012 10.726", "C 3.075 0.012 12.617", "Si -1.541 4.454 13.245", "C -1.541 4.454 15.129", "Si 3.075 3.565 15.763", "C 4.614 0.900 7.616", "Si -0.002 1.789 8.207", "C -0.002 1.789 10.091", "Si 1.536 2.677 10.726", "C 1.536 2.677 12.617", "Si -0.003 1.789 13.245", "C -0.003 1.789 15.129", "Si 4.614 0.900 15.763", "H -0.002 3.566 6.517", "H 1.537 0.900 6.517", "H 3.075 3.566 6.517", "H 4.614 0.900 6.517", "C -0.003 3.565 17.654", "Si 1.536 4.454 18.282", "C 1.536 4.454 20.166", "Si -0.003 0.011 20.800", "C -0.002 0.011 22.691", "Si 1.537 4.453 23.319", "C 1.537 4.453 25.203", "Si -0.002 3.565 25.838", "C -0.001 3.564 27.730", "Si 1.538 4.453 28.356", "C 1.538 4.452 30.233", "Si 0.000 0.010 30.877", "C 1.536 0.900 17.654", "Si 3.075 1.788 18.282", "C 3.075 1.788 20.166", "Si -1.541 2.677 20.800", "C -1.541 2.676 22.691", "Si 3.075 1.788 23.319", "C 3.076 1.788 25.203", "Si 1.537 0.899 25.838", "C 1.538 0.899 27.730", "Si 3.077 1.787 28.355", "C 3.077 1.787 30.232", "Si -1.539 2.675 30.877", "C 3.075 3.565 17.654", "Si -1.542 4.454 18.281", "C -1.541 4.454 20.166", "Si 3.075 0.011 20.800", "C 3.075 0.011 22.691", "Si -1.541 4.453 23.319", "C -1.541 4.453 25.203", "Si 3.076 3.565 25.838", "C 3.076 3.564 27.730", "Si -1.540 4.453 28.356", "C -1.539 4.452 30.233", "Si 3.077 0.010 30.877", "C 4.614 0.900 17.654", "Si -0.003 1.788 18.282", "C -0.003 1.788 20.166", "Si 1.536 2.677 20.801", "C 1.536 2.676 22.691", "Si -0.002 1.788 23.319", "C -0.002 1.788 25.203", "Si 4.615 0.899 25.838", "C 4.615 0.899 27.730", "Si -0.001 1.787 28.355", "C 0.000 1.787 30.232", "Si 1.538 2.675 30.877", "Ti 0.002 0.009 35.308", "Ti 3.081 3.563 37.697", "Ti -1.539 4.452 32.931", "C -1.536 4.451 36.610", "C 3.080 3.563 34.055", "Ti -1.537 2.675 35.308", "Ti 4.619 0.898 37.697", "Ti 0.000 1.787 32.931", "C 0.003 1.786 36.610", "C 4.619 0.898 34.055", "Ti 3.080 0.009 35.308", "Ti 0.003 3.563 37.697", "Ti 1.539 4.452 32.931", "C 1.542 4.451 36.610", "C 0.002 3.563 34.055", "Ti 1.541 2.675 35.308", "Ti 1.542 0.898 37.697", "Ti 3.078 1.787 32.931", "C 3.080 1.786 36.610", "C 1.541 0.898 34.055", "Ti 3.086 3.561 41.746", "Si 0.005 0.009 39.733", "C -1.529 4.449 42.856", "Ti 0.011 0.006 44.130", "Ti -1.525 4.447 46.520", "Si 0.014 0.005 48.549", "C 3.089 3.560 45.419", "Ti 4.625 0.896 41.746", "Si -1.534 2.674 39.733", "C 0.010 1.784 42.856", "Ti -1.528 2.672 44.130", "Ti 0.014 1.782 46.520", "Si -1.525 2.670 48.549", "C 4.628 0.894 45.419", "Ti 0.008 3.561 41.746", "Si 3.082 0.009 39.733", "C 1.548 4.449 42.856", "Ti 3.088 0.006 44.130", "Ti 1.553 4.447 46.520", "Si 3.092 0.005 48.549", "C 0.011 3.560 45.419", "Ti 1.547 0.896 41.746", "Si 1.544 2.674 39.733", "C 3.087 1.784 42.856", "Ti 1.550 2.672 44.130", "Ti 3.092 1.782 46.520", "Si 1.553 2.670 48.549", "C 1.550 0.894 45.419", "H 0.014 0.005 50.035", "H -1.525 2.670 50.035", "H 3.092 0.005 50.035", "H 1.552 2.670 50.035"], "doped": ["C -0.002 3.566 7.248", "Si 1.537 4.454 7.839", "C 1.540 4.453 9.723", "Si 0.002 0.010 10.359", "C 0.005 0.009 12.249", "Si 1.545 4.451 12.877", "C 1.548 4.450 14.762", "Si 0.010 3.561 15.396", "C 1.537 0.900 7.248", "Si 3.075 1.789 7.839", "C 3.079 1.787 9.723", "Si -1.537 2.675 10.359", "C -1.533 2.674 12.249", "Si 3.084 1.785 12.877", "C 3.087 1.784 14.762", "Si 1.549 0.895 15.396", "C 3.075 3.566 7.248", "Si -1.541 4.454 7.839", "C -1.537 4.453 9.723", "Si 3.080 0.010 10.358", "C 3.083 0.009 12.249", "Si -1.533 4.451 12.877", "C -1.530 4.449 14.762", "Si 3.087 3.561 15.396", "C 4.614 0.900 7.248", "Si -0.002 1.789 7.839", "C 0.002 1.787 9.723", "Si 1.541 2.676 10.359", "C 1.544 2.674 12.249", "Si 0.006 1.785 12.877", "C 0.009 1.784 14.762", "Si 4.626 0.896 15.396", "H -0.002 3.566 6.149", "H 1.537 0.900 6.149", "H 3.075 3.566 6.149", "H 4.614 0.900 6.149", "C 0.012 3.560 17.287", "Si 1.552 4.448 17.914", "C 1.554 4.447 19.799", "Si 0.015 0.005 20.434", "C 0.017 0.004 22.325", "Si 1.556 4.445 22.952", "C 1.557 4.444 24.838", "Si 0.015 3.561 25.477", "C 0.013 3.561 27.372", "Si 1.557 4.465 27.976", "C 1.556 4.465 29.863", "Si 0.016 0.006 30.630", "C 1.551 0.894 17.287", "Si 3.091 1.782 17.914", "C 3.093 1.781 19.799", "Si -1.523 2.670 20.434", "C -1.522 2.669 22.325", "Si 3.094 1.782 22.952", "C 3.093 1.782 24.838", "Si 1.557 0.888 25.477", "C 1.557 0.886 27.372", "Si 3.111 1.772 27.976", "C 3.109 1.774 29.863", "Si -1.523 2.666 30.627", "C 3.090 3.559 17.287", "Si -1.526 4.448 17.915", "C -1.524 4.447 19.800", "Si 3.093 0.005 20.434", "C 3.095 0.005 22.325", "Si -1.522 4.446 22.952", "C -1.521 4.446 24.835", "Si 3.100 3.560 25.477", "C 3.102 3.561 27.372", "Si -1.520 4.446 28.042", "C -1.520 4.447 29.934", "Si 3.097 0.008 30.627", "C 4.629 0.894 17.287", "Si 0.013 1.783 17.914", "C 0.015 1.781 19.799", "Si 1.554 2.670 20.433", "C 1.556 2.670 22.323", "Si 0.019 1.782 22.952", "C 0.021 1.783 24.838", "Si 4.635 0.893 25.456", "C 4.635 0.893 27.339", "Si 0.003 1.772 27.976", "C 0.002 1.773 29.863", "Si 1.555 2.671 30.165", "Ti 0.026 0.000 35.325", "Ti 3.092 3.559 37.701", "Ti -1.522 4.448 32.903", "C -1.521 4.447 36.609", "C 3.099 3.561 34.026", "Ti -1.522 2.680 35.324", "Ti 4.631 0.895 37.701", "Ti -0.045 1.741 32.986", "C 0.019 1.784 36.607", "C 4.634 0.894 34.110", "Ti 3.087 0.001 35.324", "Ti 0.015 3.560 37.703", "Ti 1.561 4.522 32.986", "C 1.555 4.445 36.607", "C 0.015 3.560 34.021", "Ti 1.557 2.670 35.313", "Ti 1.554 0.896 37.701", "Ti 3.164 1.742 32.979", "C 3.093 1.783 36.605", "C 1.556 0.889 34.026", "Ti 3.091 3.558 41.748", "Si 0.016 0.005 39.735", "C -1.524 4.447 42.857", "Ti 0.014 0.006 44.130", "Ti -1.525 4.447 46.520", "Si 0.014 0.005 48.549", "C 3.091 3.559 45.420", "Ti 4.630 0.894 41.749", "Si -1.529 2.671 39.734", "C 0.014 1.783 42.858", "Ti -1.525 2.671 44.131", "Ti 0.014 1.782 46.520", "Si -1.525 2.670 48.549", "C 4.630 0.894 45.420", "Ti 0.013 3.560 41.746", "Si 3.089 0.010 39.734", "C 1.552 4.448 42.858", "Ti 3.091 0.005 44.131", "Ti 1.553 4.447 46.520", "Si 3.092 0.005 48.549", "C 0.013 3.560 45.420", "Ti 1.553 0.895 41.748", "Si 1.560 2.667 39.731", "C 3.092 1.782 42.860", "Ti 1.552 2.671 44.130", "Ti 3.092 1.782 46.520", "Si 1.553 2.670 48.549", "C 1.552 0.894 45.420", "H 0.014 0.005 50.035", "H -1.525 2.670 50.035", "H 3.092 0.005 50.035", "H 1.552 2.670 50.035", "F 1.553 2.672 31.859"]}, "notes_on_the_results": {"warnings": ["The clean cell has a built-in field, so its band edges are followed to the boundary, and in r²SCAN its barriers change by 0.02 eV for each Å by which that is placed differently.", "In r²SCAN the segregation energy from 4H-SiC changes by +1.05 eV at the lower density, so the main value isn't a lone dopant's.", "In r²SCAN the segregation energy from Ti₃SiC₂ changes by +0.30 eV at the lower density, so the main value isn't a lone dopant's."]}, "run_times": ["r²SCAN relaxation in our DFT code, 38 runs (136 to 137 atoms): 79 to 1,104 s each on 16 vCPUs (AMD EPYC).", "search of the dopant's sites with the learned potential PET-MAD (136 atoms): 254 s on 16 vCPUs (Intel Xeon).", "r²SCAN single point in our DFT code, 16 runs (136 to 137 atoms): 86 to 397 s each on 16 vCPUs (AMD EPYC, Intel Xeon).", "HSE06 single point in our DFT code, 8 runs (136 to 137 atoms): 186 to 346 s each on 32 vCPUs (AMD EPYC).", "r²SCAN relaxation in our DFT code, 4 runs (544 to 545 atoms): 137 to 1,320 s each on 32 vCPUs (AMD EPYC).", "r²SCAN single point in our DFT code, 4 runs (544 to 545 atoms): 354 to 752 s each on 32 vCPUs (AMD EPYC).", "r²SCAN band edges of a bulk crystal in our DFT code, 2 runs (8 atoms): 7 s each on 16 vCPUs (AMD EPYC).", "HSE06 band edges of a bulk crystal in our DFT code (8 atoms): 13 s on 16 vCPUs (AMD EPYC)."]}